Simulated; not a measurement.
{"formula": "Rb2Ga2O(PO4)2", "space_group": "P-1", "property": "refractive index and optical absorption", "method": {"name": "r²SCAN by independent particles, moved to HSE06's gap, without excitons, local fields, phonons or spin–orbit coupling", "program": "dft", "known_error": "In our tests on 54 crystals with direct gaps over 1.2 eV, it missed the refractive index measured below the gap by 3% on average, while Abbe numbers were about a quarter too high, and absorption near the edge was often only half the measured."}, "notes": ["The remaining notes are on the crystal's structure and ground state.", "The gap in r²SCAN is typically 20 to 30% too narrow, by our tests."], "structure": {"cell": {"a": 4.864, "b": 7.173, "c": 7.676, "alpha": 97.12, "beta": 107.31, "gamma": 108.57}, "sites": [["Rb", "2i", 0.2106, 0.8065, 0.6533], ["Ga", "2i", 0.172, 0.2456, 0.9735], ["P", "2i", 0.3815, 0.6582, 0.2411], ["O", "1a", 0, 0, 0], ["O", "2i", 0.0586, 0.6728, 0.216], ["O", "2i", 0.326, 0.4282, 0.2045], ["O", "2i", 0.3896, 0.226, 0.5677], ["O", "2i", 0.4751, 0.7419, 0.0798]], "relaxed_in": "r²SCAN", "starting_structure": "a calculated one from the Open Quantum Materials Database"}, "values": {"refractive_index_at_long_wavelengths": 1.57, "electronic_permittivity": 2.46, "refractive_index_at_589_nm": 1.58, "refractive_index_at_589_nm_by_polarisation": {"at 21° from a": 1.57, "at 25° from b": 1.58, "at 53° from c": 1.59}, "birefringence_at_long_wavelengths": 0.02, "birefringence_at_589_nm": 0.021, "abbe_number": 69, "onset_of_direct_absorption_at_1_per_μm_eV": 6.42, "onset_above_band_gap_eV": 0.47, "onset_of_direct_absorption_at_10_per_μm_eV": 7.45, "direct_absorption_at_589_nm_per_μm": 0, "efficiency_of_an_ideal_solar_cell_0.5_μm_thick_by_direct_absorption_percent": 0.0}, "ground_state": {"method": "r²SCAN", "program": "dft", "energy_above_hull_meV_per_atom": 10, "magnetic_order": "none"}, "notes_on_the_results": {"notes": ["Every transition is moved up by 1.17 eV, which makes the least direct gap 6.12 eV, as in HSE06. The band gap in HSE06 is 5.96 eV, and without phonons nothing is absorbed between the two.", "The transition across r²SCAN's least direct gap, at Γ, is weak: its Kane energy 2|p|²/m is 0.23 eV, as a mean over polarisations. The first transition at that point whose mean Kane energy is 1 eV or more lies 1.29 eV higher.", "Direct absorption that is under 1 per μm, but can still matter in a thick piece, begins at the least direct gap of 6.12 eV.", "Some polarisation reaches 1 per μm at 6.30 eV, and at 6.82 eV all of them do, a spread of 0.52 eV. The first polarisation lies at 43° from c and the last at 31° from b, 77° apart.", "Up to 13 eV, the mean ε₂, smoothed by 0.1 eV, has a peak of 2.3 at 11.3 eV.", "The onsets share the error of HSE06's gap. In our tests on crystals other than halides to which it gave 4 to 6 eV, HSE06 missed 14 measured band gaps by 0.4 eV on average, nearly always too narrow, and 28 edges of absorption by as much, either way."]}, "run_times": {"this_property": ["HSE06 single point with band energies (15 atoms, 24 k-points, bands at 6 k-points): 24 s on 16 vCPUs (Intel Xeon).", "r²SCAN single point with independent-particle optics (15 atoms, 90 k-points, 103 bands, k·p interpolation between the k-points): 27 s on 16 vCPUs (Intel Xeon).", "r²SCAN single point with independent-particle optics (15 atoms, 90 k-points, 1 k-point for the optics, 31 empty bands): 7 s on 16 vCPUs (AMD EPYC).", "Together these used 15 vCPU-minutes."]}}